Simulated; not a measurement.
{"formula": "GdRh2Si2", "space_group": "I4/mmm", "property": "relaxed structure and ground state", "method": {"name": "RPBE", "program": "dft", "in_general": "The crystal is relaxed with density functional theory in a plane-wave PAW code, using RPBE, a GGA functional, with spin. DFT starts from a learned potential's guess (PET-MAD or PET-OMat) where that lies near the starting structure, and from the starting structure too where the guess goes far. A few collinear magnetic orders are tried wherever a moment survives, and the relaxation keeps the starting symmetry unless such an order lowers it. All this is at 0 K, for perfectly ordered crystals, without zero-point energy, spin–orbit coupling, a Hubbard U or long-range dispersion forces."}, "structure": {"cell": {"a": 4.098, "c": 10.124}, "sites": [["Gd", "2a", 0, 0, 0], ["Rh", "4d", 0, 0.5, 0.25], ["Si", "4e", 0, 0, 0.377]], "relaxed_in": "RPBE", "starting_structure": "a calculated one from the Materials Project", "before_relaxation": {"space_group": "I4/mmm", "cell": {"a": 4.054, "c": 10.013}, "sites": [["Gd", "2a", 0, 0, 0], ["Rh", "4d", 0, 0.5, 0.25], ["Si", "4e", 0, 0, 0.3769]]}}, "values": {"volume_Å3_per_atom": 17.0, "density_g_per_cm3": 8.19, "formation_energy_eV_per_atom": -1.087, "band_gap_eV": 0.0, "magnetic_order": "antiferromagnetic", "net_spin_moment_μB_per_formula_unit": 0.0, "largest_atomic_spin_moment_μB": 7.02}, "notes_on_the_results": {"notes": ["Relaxed GdRh₂Si₂: space group I4/mmm, 5 atoms in the primitive cell, 17.00 Å³ per atom, 8.19 g/cm³", "Neighbours: Gd has 8 Si at 3.15 Å and 8 Rh at 3.26 Å. Rh has 4 Si at 2.42 Å, 4 Rh at 2.90 Å and 4 Gd at 3.26 Å. Si has 4 Rh at 2.42 Å, 1 Si at 2.49 Å and 4 Gd at 3.15 Å.", "Formation energy: −1.087 eV per atom, from ferromagnetic hcp Gd (space group P6_3/mmc), fcc Rh (space group Fm-3m) and Si (space group Fd-3m).", "Magnetism: antiferromagnetic, with no net moment. Spins are parallel out to 5.80 Å, and opposed in all of the Gd–Gd pairs at 5.83 Å and in none at 8.20 Å. The spins form alternating (001) layers, 5.1 Å apart. The moments within atomic spheres, whose radii are about 0.4 of each atom's shortest bond and so grow with it, are Gd ±7.02 μB.", "This is the lowest state found from four collinear starts. On the structure relaxed from parallel spins, rougher runs with fewer k-points give the states these energies in meV per Gd, by the share of Gd–Gd pairs that are opposed: this order (none at 4.10 Å, none at 5.80 Å and all at 5.83 Å), −21; all at 4.10 Å, none at 5.80 Å and half at 5.83 Å, −7.1; parallel, 0; half at 4.10 Å, all at 5.80 Å and half at 5.83 Å, +1.4. With the full k-points, and relaxed only where that promised a gain, this state lies 19.3 meV per Gd below parallel spins. Relaxing this order promised next to no gain, so its structure is the one to which the parallel start relaxed.", "Band gap (RPBE): none, so it is a metal. The density of states at the Fermi level, averaged over about 0.1 eV, is 0.36 per eV per atom."]}, "run_times": {"this_calculation": ["RPBE single point, 10 runs (spin-polarised): from 4 s (5 atoms, 128 k-points) to 15 s (10 atoms, 576 k-points) on 4 vCPUs (AMD EPYC), summing to 85 s.", "RPBE relaxation (5 atoms, 512 k-points, spin-polarised, 6 steps): 9 s on 4 vCPUs (AMD EPYC).", "RPBE single point with band energies (10 atoms, 576 k-points, bands at 148 k-points, spin-polarised): 23 s on 16 vCPUs (AMD EPYC).", "Together these used 12 vCPU-minutes."]}}